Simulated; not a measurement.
{"formula": "Sc2Rh5BeB2", "space_group": "P4/mbm", "property": "relaxed structure and formation energy", "method": {"name": "r²SCAN", "program": "dft", "known_error": "On alloys and other crystals with few anions or none in our tests, it missed measured formation enthalpies by 0.05 eV per atom and volumes by 1.5% on average. Its competing phases and elements may have used one too. Put on one zero, their energies agreed within 0.13 meV per atom in nine of ten, but about one magnetic run in fifty ended in another state."}, "notes": ["A learned potential took the relaxation's first steps, and DFT finished it. No distortion of lower symmetry was looked for, except any that an order of spins or orbitals brings, so the crystal may be unstable against one.", "The hull is built from a list of measured and predicted phases of these elements, in the same method. Most of those were relaxed by a learned potential and then loosely by DFT, which in a few left the potential's cell as it was.", "In our tests the cohesive energies of 22 transition metals missed by 0.4 eV per atom on average, and a compound carries its elements' errors in proportion.", "The states at the Fermi level are averaged over about 0.1 eV.", "A label such as Rh1 counts that element's sites, in the structure's order.", "Our list of phases has no other structure of this formula, so none was compared."], "structure": {"cell": {"a": 9.167, "c": 2.976}, "sites": [["Sc", "4g", 0.1753, 0.6753, 0], ["Rh", "2c", 0, 0.5, 0.5], ["Rh", "8j", 0.069, 0.2099, 0.5], ["Be", "2a", 0, 0, 0], ["B", "4g", 0.372, 0.872, 0]], "relaxed_in": "r²SCAN", "before_relaxation": {"source": "a calculated one from the Materials Cloud three-dimensional crystals database, as copied in the data set Massive Atomic Diversity", "space_group": "P4/mbm", "cell": {"a": 9.112, "c": 2.95}, "sites": [["Sc", "4g", 0.1753, 0.6753, 0], ["Rh", "2c", 0, 0.5, 0.5], ["Rh", "8j", 0.0685, 0.2093, 0.5], ["Be", "2a", 0, 0, 0], ["B", "4g", 0.372, 0.872, 0]]}}, "values": {"formation_energy_eV_per_atom": -0.882, "energy_above_hull_meV_per_atom": 0, "cohesive_energy_eV_per_atom": 6.03, "band_gap_eV": 0.0, "states_at_fermi_level_per_eV_per_atom": 0.39, "unenhanced_sommerfeld_coefficient_mJ_per_K2_per_mol_of_atoms": 0.91, "density_g_per_cm3": 8.43, "volume_Å3_per_atom": 12.5, "magnetic_order": "none", "dimensions_of_bonding": 3, "is_polar": false, "nearest_neighbours_Å": {"Rh–B": 2.17, "Rh–Be": 2.51, "Sc–B": 2.55}, "neighbours": {"Sc": "3 B (1 at 2.55 and 2 at 2.81 Å), 10 Rh (2 at 2.72, 4 at 2.79 and 4 at 2.89 Å) and 2 Sc at 2.98 Å", "Rh1": "4 B at 2.23 Å, 4 Sc at 2.72 Å and 6 Rh (4 at 2.73 and 2 at 2.98 Å)", "Rh2": "2 B at 2.17 Å (87° apart), 2 Be at 2.51 Å, 6 Rh at 2.73 to 2.98 Å and 4 Sc (2 at 2.79 and 2 at 2.89 Å)", "Be": "8 Rh at 2.51 Å [cube]", "B": "6 Rh (4 at 2.17 and 2 at 2.23 Å) and 3 Sc (1 at 2.55 and 2 at 2.81 Å)"}, "shortest_distances_of_other_pairs_Å": {"Be–Be": 2.98, "Sc–Be": 3.38}, "lowest_mixture_of_other_formulas": [{"formula": "Sc3Rh5B2", "space_group": "P4/mbm", "share_of_atoms": 0.667, "formation_energy_eV_per_atom": -0.943, "structure_is_from": "the Materials Project"}, {"formula": "Rh2BeB", "space_group": "Cmcm", "share_of_atoms": 0.267, "formation_energy_eV_per_atom": -0.574, "structure_is_by_analogy": true}, {"formula": "RhBe", "space_group": "Pm-3m", "share_of_atoms": 0.067, "formation_energy_eV_per_atom": -0.631, "structure_is_from": "the Materials Project"}], "energy_above_that_mixture_meV_per_atom": -58}, "notes_on_the_results": {"notes": ["The formation energy is relative to hcp Sc (ferromagnetic in r²SCAN, unlike the real metal; the moments lower that metal by about 40 meV per Sc atom), fcc Rh, hcp Be and α-rhombohedral B.", "The relaxed crystal is itself among the listed phases, one from our own calculations.", "No lower state came from starting with parallel or opposed spins."]}, "run_times": {"relaxation_and_ground_state": ["r²SCAN single point, 7 runs (20 atoms): from 13 s (126 k-points, light settings) to 31 s (126 k-points, spin-polarised, light settings) on 4 vCPUs (AMD EPYC), summing to 2.6 min.", "r²SCAN single point, 5 runs: from 9 s (20 atoms, 352 k-points) to 45 s (40 atoms, 64 k-points, spin-polarised, light settings) on 16 vCPUs (AMD EPYC), summing to 2.1 min.", "r²SCAN relaxation, 2 runs (20 atoms, 5 steps): 11 s (144 k-points) and 20 s (352 k-points) on 16 vCPUs (AMD EPYC).", "r²SCAN single point with band energies (20 atoms, 162 k-points, bands at 109 k-points): 15 s on 16 vCPUs (AMD EPYC).", "Together these used 56 vCPU-minutes."]}}